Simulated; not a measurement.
{"property": "formation energy and charge levels of a defect in a 2D semiconductor or insulator", "host": "monolayer WS₂ (2H) under 2% biaxial tension", "formula": "WS2", "defect": "Nb on a site of W", "symbol": "Nb_W", "series": ["Atoms on a site of W, in monolayer WS₂ under 2% biaxial tension, with what is put in changing", "Nb_W in monolayer WS₂, with the biaxial strain changing"], "method": "Plane-wave PAW DFT in our DFT code, on a free-standing monolayer that repeats only in its plane, with no symmetry and no vibrations. r²SCAN+rVV10 made 54 rough relaxations in a cell of 48 sites at one k-point, from different sites, remade bonds, random moves and net spins, and from the lowest neutral shapes among 120 relaxations in the learned potential PET-MAD and in another. r²SCAN+rVV10 relaxed the lowest few at each charge in the main cell of 108 sites at Γ, and HSE06, which has no dispersion here, relaxed the lowest few of those, and each charge's shape at the next. r²SCAN+rVV10 also tried HSE06's lowest. rev-vdW-DF2 relaxed only r²SCAN+rVV10's lowest, or failing that HSE06's. Each of these three functionals has its own lattice, which is strained and held. Forces were brought under 0.025 eV/Å. The charges from −2 to +2 were tried. The screened hybrid is a single point on HSE06's structure. It is r²SCAN with a share of exact exchange that follows the sheet's calculated screening, from 6% at short range to 100% at long range. Spin–orbit coupling is only in the values that name it, which are single points with any moment along the normal. Each listed charge's lowest state in the main cell was tested by our DFT code's search for lower electronic states. A charged cell is corrected to a lone defect by our own form of the dielectric-slab correction (after Komsa and others, Phys. Rev. X 4, 031044), with r²SCAN+rVV10's static polarisabilities and the far atoms' potentials.", "lab_check_and_known_error": "This kind missed its lab check for levels, sites and ionisation energies, and passed it for the type of doping. The levels were measured by tunnelling in Mo and W dichalcogenides on substrates, while these sheets are free, and are themselves uncertain by 0.1 to 0.35 eV. With spin–orbit shifts added, HSE06's one-electron levels missed 21 measured depths by 0.30 eV on average (14% of the gap, against a mark of 10%), mostly by being shallower, and ordered 87% of clearly different pairs rightly. Its charge transition levels missed 12 by 0.29 eV (15%), the screened hybrid's by 0.27 (14%), and both ordered only 55% rightly. HSE06 had the measured type of doping in 24 of 26 cases, and the site, shape or spin in 10 of 14, some of them measured on thicker crystals, and two hosts' ionisation energies missed by 3% on average. Before doubtful measurements were set aside those were 25 of 29, 10 of 15 and, for three hosts, 6%. No formation energy was checked against a measurement. In r²SCAN+rVV10, and mostly in Mo and W dichalcogenides, a cell about twice as large moved formation energies and levels by 0.02 eV on average (under 1% of the mean energy or gap), though a shallow carrier's can move by 0.2. In that functional VASP repeated 49 formation energies to 0.02 eV on average (0.7% of their mean size), and 99 levels to under 0.01 eV (0.3% of the gap). In 59 cases from across this kind, a search with three times the starts found an HSE06 state that was over 0.1 eV lower (4% of a typical gap) at 10 of 195 charges, by up to 0.85 eV, though at none in a Mo or W dichalcogenide.", "definitions": "A defect counts as named while its guests stay near their sites and no other atom leaves its own by most of a bond. Other defects of the same atoms, such as swaps, weren't searched in full. Charge transition levels are thermodynamic, between the lowest shapes and spins found at each charge, and include the weakly screened energy of charging a sheet in vacuum. Of the band gaps, only the screened hybrid's and G₀W₀'s have that energy too, so a level just beyond another method's edge (a negative depth) can be inside a free sheet's gap. The screened hybrid's depths can be a few tenths of an eV too large, as its gap is mostly wider than G₀W₀'s and lacks spin–orbit coupling. A substrate or a dielectric would narrow the gap, and make donors and acceptors shallower. A carrier spreads over the cell if its mean weight on the outer half of the atoms is over 60% of that on all. A charge that is only such a carrier isn't counted, and a method that doesn't hold a charge has no value for its levels. A defect that is positive at mid-gap acts as a donor, and one that is negative as an acceptor, while a neutral one may still be a deep trap. There two charges are given where a level lies within 0.1 eV, and a neutral defect's spread carrier counts as given up. The screening length is 2π times the in-plane polarisability. One-electron levels are Kohn–Sham eigenvalues above that method's valence band, aligned by the far atoms with no charge correction. They're among the ten bands on either side of the last filled one, less those that spread over the cell. Without spin or spin–orbit coupling each holds two electrons. HSE06's solid reservoirs have r²SCAN+rVV10's cells, which are scaled to its own minimum unless they hold layers, chains or molecules. In a limit that is rich in one of the host's elements, the monolayer sets the other's, and no further compound is considered. A method in which the monolayer is unstable against its elements has no such limits. Heights count from the bent sheet, and nearest atoms are in Å from the defect's middle, with z along the normal. Moments are Hirshfeld's. A small v is a vacancy.", "notes": ["At the charge +2, r²SCAN+rVV10 didn't hold a further hole at the defect.", "At the charge -2, r²SCAN+rVV10 didn't hold a further electron at the defect.", "In the screened hybrid the charge +1 is stable over less than 0.15 eV, which is within the method's error."], "host_values": {"lattice_constants_Å": {"HSE06": [3.222], "r²SCAN+rVV10": [3.233], "rev-vdW-DF2": [3.237]}, "bonds_in_HSE06_Å": {"W–S": [2.41]}, "band_gap_eV": {"HSE06": 1.87, "screened hybrid": 2.42, "r²SCAN+rVV10": 1.47, "rev-vdW-DF2": 1.45, "r²SCAN+rVV10 with spin–orbit coupling": 1.43}, "valence_band_from_the_vacuum_eV": {"HSE06": -6.02, "screened hybrid": -6.32, "r²SCAN+rVV10": -5.82, "rev-vdW-DF2": -5.87, "r²SCAN+rVV10 with spin–orbit coupling": -5.79}, "static_screening_length_in_r²SCAN+rVV10_Å": 39.2, "formation_energy_eV_per_formula_unit": {"HSE06": -2.7, "r²SCAN+rVV10": -2.51, "rev-vdW-DF2": -2.45}}, "formation_energy_when_neutral_eV": {"from bcc Nb and bcc W": {"HSE06": -0.88, "r²SCAN+rVV10": -0.99, "rev-vdW-DF2": -0.77}, "on the two limits": "They are lower bounds, since a guest's own compounds with the host's elements may form first, which can raise them by several eV.", "W-rich, with Nb from bcc Nb": {"HSE06": -0.88, "r²SCAN+rVV10": -0.99, "rev-vdW-DF2": -0.77}, "S-rich, with Nb from bcc Nb": {"HSE06": -3.58, "r²SCAN+rVV10": -3.5, "rev-vdW-DF2": -3.23}}, "charge_with_the_Fermi_level_at_mid_gap": {"HSE06": "-1", "screened hybrid": "-1", "r²SCAN+rVV10": "-1", "rev-vdW-DF2": "-1"}, "charges_stable_within_the_gap": {"HSE06": [0, -1], "screened hybrid": [1, 0, -1]}, "charge_transition_levels": [{"transition": "(+1/0)", "from_the_vacuum_eV": {"HSE06": -6.28, "screened hybrid": -6.27, "r²SCAN+rVV10": -6.1, "rev-vdW-DF2": -6.15, "r²SCAN+rVV10 with spin–orbit coupling": -6.08}, "above_the_valence_band_eV": {"HSE06": -0.26, "screened hybrid": 0.05, "r²SCAN+rVV10": -0.29, "rev-vdW-DF2": -0.28, "r²SCAN+rVV10 with spin–orbit coupling": -0.29}, "below_the_conduction_band_eV": {"HSE06": 2.13, "screened hybrid": 2.37, "r²SCAN+rVV10": 1.76, "rev-vdW-DF2": 1.73, "r²SCAN+rVV10 with spin–orbit coupling": 1.71}}, {"transition": "(0/-1)", "from_the_vacuum_eV": {"HSE06": -5.42, "screened hybrid": -5.41, "r²SCAN+rVV10": -5.31, "rev-vdW-DF2": -5.37, "r²SCAN+rVV10 with spin–orbit coupling": -5.29}, "above_the_valence_band_eV": {"HSE06": 0.6, "screened hybrid": 0.91, "r²SCAN+rVV10": 0.51, "rev-vdW-DF2": 0.49, "r²SCAN+rVV10 with spin–orbit coupling": 0.5}, "below_the_conduction_band_eV": {"HSE06": 1.27, "screened hybrid": 1.51, "r²SCAN+rVV10": 0.96, "rev-vdW-DF2": 0.96, "r²SCAN+rVV10 with spin–orbit coupling": 0.93}}], "agreement_of_the_methods": "HSE06, r²SCAN+rVV10 and rev-vdW-DF2 agree on the sign of the formation energy from the elements, and span 0.22 eV, or 22% of the largest. HSE06, screened hybrid, r²SCAN+rVV10 and rev-vdW-DF2 agree on its charge at mid-gap. From the vacuum, the 4 functionals' (+1/0) levels span 0.18 eV, or 10% of HSE06's gap. From the vacuum, the 4 functionals' (0/-1) levels span 0.11 eV, or 6% of HSE06's gap.", "states": [{"charge": 1, "method": "HSE06", "net_spin_μB": 0, "structure": "One Nb lies on a site of W, with 6 S at 2.46 Å and 6 W at 3.25 Å.", "Bader_charges_e": ["Nb +1.73"], "one_electron_levels_in_the_gap_eV": {"HSE06": ["0.21: empty, 52% on W, 41% on S, 7% on Nb"], "r²SCAN+rVV10 with spin–orbit coupling": ["0.10 (×2): empty"]}, "charge_correction_eV": 0.72, "nearest_atoms": ["Nb 0.00 0.00 0.00", "S 0.00 1.92 1.53", "S 1.66 -0.96 1.53", "S -1.66 -0.96 1.53", "S 1.66 -0.96 -1.54", "S 0.00 1.92 -1.54", "S -1.66 -0.96 -1.54", "W 3.25 -0.01 0.00", "W -1.61 2.82 0.00", "W 1.64 -2.81 0.00", "W 1.61 2.82 0.00", "W -3.25 -0.01 0.00", "W -1.64 -2.81 0.00"]}, {"charge": 0, "method": "HSE06", "net_spin_μB": 1, "structure": "One Nb lies on a site of W, with 6 S at 2.46 Å and 6 W at 3.25 Å.", "largest_moments_μB": ["Nb 0.16", "W 0.07", "W 0.07", "W 0.07", "W 0.07", "W 0.07", "W 0.07"], "Bader_charges_e": ["Nb +1.72"], "one_electron_levels_in_the_gap_eV": {"HSE06": ["0.35: down, empty, 48% on W, 41% on S, 12% on Nb"], "r²SCAN+rVV10 with spin–orbit coupling": ["0.15: empty"]}, "nearest_atoms": ["Nb 0.00 0.00 0.00", "S 0.00 1.92 -1.54", "S 1.66 -0.96 -1.54", "S -1.66 -0.96 -1.54", "S 1.66 -0.96 1.54", "S 0.00 1.92 1.54", "S -1.66 -0.96 1.54", "W 1.63 -2.81 0.00", "W 3.25 -0.01 0.00", "W 1.61 2.82 0.00", "W -1.64 -2.81 0.00", "W -1.62 2.82 0.00", "W -3.25 -0.01 0.00"]}, {"charge": -1, "method": "HSE06", "net_spin_μB": 0, "structure": "One Nb lies on a site of W, with 6 S at 2.46 Å and 6 W at 3.24 Å.", "Bader_charges_e": ["Nb +1.70"], "one_electron_levels_in_the_gap_eV": {"HSE06": ["0.13: filled, 50% on W, 41% on S, 8% on Nb"], "r²SCAN+rVV10 with spin–orbit coupling": ["0.13 (×2): filled"]}, "charge_correction_eV": 0.76, "nearest_atoms": ["Nb 0.00 0.00 0.00", "S 0.00 1.91 -1.55", "S 1.65 -0.95 -1.55", "S -1.65 -0.95 1.55", "S -1.65 -0.95 -1.55", "S 0.00 1.90 1.56", "S 1.65 -0.95 1.56", "W -1.62 2.81 0.00", "W 1.62 -2.80 0.00", "W 3.24 -0.01 0.00", "W 1.61 2.81 0.00", "W -3.24 -0.01 0.00", "W -1.62 -2.80 0.00"]}], "run_times": ["r²SCAN+rVV10 single point in our DFT code (48 atoms): 14 s on 4 vCPUs (AMD EPYC).", "r²SCAN+rVV10 rough relaxations of the search, up to eight in turn, in our DFT code, 14 runs (48 atoms): 41 to 2,649 s each on 4 vCPUs (AMD EPYC, Intel Xeon).", "relaxations with a learned potential, and not DFT (48 atoms): 7 s on one shared H100.", "relaxations with the learned potential PET-MAD, and not DFT (48 atoms): 50 s on 16 vCPUs (Intel Xeon).", "r²SCAN+rVV10 single point in our DFT code, 5 runs (108 atoms): 24 to 137 s each on 16 vCPUs (AMD EPYC, AMD EPYC 9755, Intel Xeon, Intel Xeon 6975P-C).", "r²SCAN+rVV10 relaxation in our DFT code, 6 runs (108 atoms): 57 to 322 s each on 16 vCPUs (Intel Xeon, Intel Xeon 6975P-C).", "HSE06 single point in our DFT code (108 atoms): 12 s on one H200.", "HSE06 relaxation in our DFT code, 3 runs (108 atoms): 118 to 398 s each on 16 vCPUs (AMD EPYC, Intel Xeon).", "HSE06 search for a lower electronic state in our DFT code, 3 runs (108 atoms): 691 to 4,087 s each on 16 vCPUs (AMD EPYC, AMD EPYC 9755).", "r²SCAN+rVV10 search for a lower electronic state in our DFT code, 3 runs (108 atoms): 308 to 469 s each on 16 vCPUs (AMD EPYC, AMD EPYC 9755).", "screened hybrid single point in our DFT code (108 atoms): 218 s on 32 vCPUs (AMD EPYC).", "screened hybrid single point with a search for a lower electronic state in our DFT code, 3 runs (108 atoms): 35 to 79 s each on one H100.", "rev-vdW-DF2 single point in our DFT code (108 atoms): 20 s on 16 vCPUs (AMD EPYC).", "rev-vdW-DF2 relaxation with a search for a lower electronic state in our DFT code, 3 runs (108 atoms): 54 to 214 s each on 16 vCPUs (AMD EPYC, AMD EPYC 9755, Intel Xeon).", "r²SCAN+rVV10 spin–orbit single point in our DFT code (108 atoms): 127 s on 32 vCPUs (Intel Xeon).", "r²SCAN+rVV10 spin–orbit single point with a search for a lower electronic state in our DFT code, 3 runs (108 atoms): 16 to 28 s each on one H100."]}